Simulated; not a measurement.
{"formula": "V2Rh6Pt", "space_group": "C2/m", "property": "relaxed structure and formation energy", "method": {"name": "r²SCAN", "program": "dft", "known_error": "On alloys and other crystals with few anions or none in our tests, it missed measured formation enthalpies by 0.05 eV per atom and volumes by 1.5% on average. Its competing phases and elements may have used any of our builds. Put on one zero, their energies agreed within 0.13 meV per atom in nine of ten, but about one magnetic run in fifty ended in another state."}, "notes": ["A learned potential took the relaxation's first steps, and DFT finished it. No distortion of lower symmetry was looked for, except any that an order of spins or orbitals brings, so the crystal may be unstable against one.", "The values with spin–orbit coupling rest on a further run, with no atom moved. All the others leave it out.", "The hull is built from a list of measured and predicted phases of these elements, in the same method. Most of those were relaxed by a learned potential and then loosely by DFT, which in a few left the potential's cell as it was.", "In our tests the cohesive energies of 22 transition metals missed by 0.4 eV per atom on average, and a compound carries its elements' errors in proportion.", "The states at the Fermi level are averaged over about 0.1 eV.", "A label such as Rh1 counts that element's sites, in the structure's order.", "The formation energy is relative to bcc V, fcc Rh and fcc Pt.", "Our list of phases has no other structure of this formula, so none was compared."], "values": {"formation_energy_eV_per_atom": -0.328, "energy_above_hull_meV_per_atom": 77, "cohesive_energy_eV_per_atom": 5.62, "band_gap_eV": 0.0, "states_at_fermi_level_per_eV_per_atom": 1.08, "unenhanced_sommerfeld_coefficient_mJ_per_K2_per_mol_of_atoms": 2.54, "density_g_per_cm3": 12.32, "volume_Å3_per_atom": 13.69, "magnetic_order": "none", "formation_energy_with_spin_orbit_eV_per_atom": -0.328, "band_gap_with_spin_orbit_eV": 0.0, "states_at_fermi_level_with_spin_orbit_per_eV_per_atom": 1.07, "dimensions_of_bonding": 3, "is_polar": false, "nearest_neighbours_Å": {"V–Rh": 2.62, "Rh–Rh": 2.64, "Rh–Pt": 2.67}, "neighbours": {"V": "10 Rh at 2.62 to 2.70 Å and 2 Pt at 2.72 Å [cuboctahedron]", "Rh1": "3 V (1 at 2.63 and 2 at 2.70 Å), 1 Pt at 2.67 Å and 8 Rh (4 at 2.68, 2 at 2.69 and 2 at 2.70 Å) [cuboctahedron]", "Rh2": "3 V (1 at 2.62 and 2 at 2.69 Å) and 9 Rh at 2.64 to 2.70 Å [cuboctahedron]", "Rh3": "5 Rh (2 at 2.68, 1 at 2.70 and 2 at 2.72 Å), 3 Pt (2 at 2.68 and 1 at 2.69 Å) and 4 V (2 at 2.68 and 2 at 2.69 Å) [cuboctahedron]", "Pt": "8 Rh (2 at 2.67, 4 at 2.68 and 2 at 2.69 Å) and 4 V at 2.72 Å [cuboctahedron]"}, "shortest_distances_of_other_pairs_Å": {"V–V": 3.84, "Pt–Pt": 3.84}, "lowest_mixture_of_other_formulas": [{"formula": "VRh3", "space_group": "P6_3/mmc", "share_of_atoms": 0.622, "formation_energy_eV_per_atom": -0.424, "structure_is_from": "the Materials Project"}, {"formula": "VRh4Pt4", "space_group": "I4/mmm", "share_of_atoms": 0.2, "formation_energy_eV_per_atom": -0.308, "structure_is_from": "our own calculations"}, {"formula": "V2Rh5Pt", "space_group": "Amm2", "share_of_atoms": 0.178, "formation_energy_eV_per_atom": -0.453, "structure_is_from": "OQMD"}], "energy_above_that_mixture_meV_per_atom": 77}, "structure": {"cell": {"a": 8.428, "b": 3.839, "c": 8.008, "beta": 107.96}, "sites": [["V", "4i", 0.3298, 0, 0.7751], ["Rh", "4i", 0.0022, 0, 0.6678], ["Rh", "4i", 0.3324, 0, 0.449], ["Rh", "4i", 0.3352, 0, 0.1123], ["Pt", "2a", 0, 0, 0]], "relaxed_in": "r²SCAN", "before_relaxation": {"source": "a calculated one from the Alexandria database", "space_group": "C2/m", "cell": {"a": 8.519, "b": 3.864, "c": 8.102, "beta": 108.03}, "sites": [["V", "4i", 0.3294, 0, 0.7753], ["Rh", "4i", 0.0012, 0, 0.668], ["Rh", "4i", 0.3317, 0, 0.4472], ["Rh", "4i", 0.335, 0, 0.1128], ["Pt", "2a", 0, 0, 0]]}}, "notes_on_the_results": {"notes": ["The VRh₃ in the mixture lies 9 meV per atom below a measured form, which is in space group Pm-3m (COD 1523066).", "No lower state came from starting with parallel or opposed spins."]}, "run_times": {"relaxation_and_ground_state": ["The learned potential PET-OMat, first guess at the structure, which DFT may not use (9 atoms): 13 s on 4 vCPUs (AMD EPYC).", "r²SCAN single point, 5 runs (9 atoms): from 12 s (300 k-points, light settings) to 43 s (320 k-points, light settings) on 4 vCPUs, summing to 2.5 min.", "r²SCAN single point, 18 runs: from 7 s (9 atoms, 288 k-points, spin-polarised, light settings) to 38 s (18 atoms, 150 k-points, spin-polarised, light settings) on 16 vCPUs (AMD EPYC), summing to 4.1 min.", "r²SCAN relaxation, 2 runs (9 atoms): 12 s (300 k-points, 6 steps) and 14 s (768 k-points, 3 steps) on 16 vCPUs (AMD EPYC).", "r²SCAN single point with band energies (9 atoms, 384 k-points, bands at 548 k-points): 13 s on 16 vCPUs (AMD EPYC).", "r²SCAN single point with density of states (9 atoms, 192 k-points, 1,536-point k-mesh for the density of states): 11 s on 16 vCPUs (AMD EPYC).", "r²SCAN+SOC single point with density of states (9 atoms, 192 k-points, 1,536-point k-mesh for the density of states): 41 s on 16 vCPUs (AMD EPYC).", "Together these used 1.7 vCPU-hours."]}}